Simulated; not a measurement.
{"material": "amorphous SiTiO₄ on 3C-SiC", "family": "amorphous insulators on silicon, germanium and other cubic channels", "design": {"channel": "3C-SiC", "host": "Si", "guest": "Ti", "share": 0.5, "nitrogen": 0}, "what": "one periodic stack of amorphous SiTiO₄ and 3C-SiC(001), with two interfaces", "formula": "Ti15C60O80Si85", "method": "A stack is periodic, with two abrupt interfaces on 3C-SiC(001), and has no native oxide, interlayer, hydrogen or fixed charge. Both of the channel's faces end in Si. The insulator has just enough extra anions to take the electrons of the faces' cut bonds. The insulator was melted and quenched between the faces by the learned potential PET-MAD, with every mass set to 25 u, under restraints that keep the channel whole, its back bonds free of anions, the anions apart and the film unpolarised. Then r²SCAN relaxed it for up to about eight steps at one k-point, with the channel's inner planes held, and lined up the two sides by the potentials at their atoms. The insulator's edges are medians over 6 cells of the glass alone, which PET-MAD quenched and r²SCAN relaxed. They are from PBE0 with 1/ε∞ of exact exchange, in one snapshot of PET-MAD's zero-point and 300 K vibrations. The channel's edges are HSE06's at r²SCAN's lattice, with the valence edge raised as spin–orbit coupling raises r²SCAN's. The code is our DFT code, but for the channel's lattice and spin–orbit shift and the glass's ε∞, which are VASP's.", "check_against_measurements": {"summary": "This method failed its check, against internal photoemission from one group on 12 channels and photoemission from seven groups on silicon. Between channels, a change in the insulator's conduction edge over the channel's valence edge was 0.68 eV off (root mean square), where 0.5 was allowed and predicting no change gives 0.70. A change of insulator was 0.69 eV off for electrons, against 0.64, and 0.87 for holes, against 0.92. Without silica, both were about twice as far off as predicting no change. Against internal photoemission, the conduction edges of insulators other than silica lay 0.5 eV too low on silicon, on average, and 0.5 eV too high on germanium. Barriers for holes were 0.7 eV too high on average, and Al₂O₃'s and HfO₂'s on silicon 0.9 to 2.3 eV too high. Nine of the alloy channels weren't compared, SiGe among them. The channel's gap, which the barrier for electrons subtracts, is unchecked, as are the density, the permittivity and the bonds.", "properties": {}}, "caveats": ["The potential feels no long-range field, and it sets where the ions near the interface end up, and so the interface's dipole. Melting eight pairs again in r²SCAN moved their mean barriers by up to 0.7 eV, and the standard errors leave that out.", "A stack has a gap if r²SCAN gives it over 0.3 eV at its one k-point. The others are averaged in, and the mean is unsound if they are the majority.", "By our own rule, a cell is partly crystallised if its cations' strongest Bragg peak is over half a perfect crystal's. Glassy ones have 0.15 to 0.4 of it, and some lie between.", "The hybrid's gaps of these glasses can miss those of real films by about 2 eV either way. Silica's is 9.9 eV against a measured 8.9 (Afanas'ev and Stesmans, 2000)."], "against_photoemission": "This very pair wasn't compared. In the check's SiO₂ on 3C-SiC, the insulator's conduction edge over the channel's valence edge is within 0.1 eV of one group's measured value, and the barrier for holes is 1.09 eV above what follows from that group's gap of the insulator. This design may miss by another amount.", "this_stack": {"electron_barrier_ev": 2.003, "hole_barrier_ev": 2.355, "r2scan_gap_at_one_k_point_ev": 2.521}, "mean_of_all_stacks": {"electron_barrier_ev": 1.891, "hole_barrier_ev": 2.466, "percent_with_a_gap": 100.0}, "partly_crystallised": false, "strongest_bragg_peak_of_the_cations": 0.312, "mean_atom_of_the_channel_faces": {"bonds_to_insulator_anions": 2.05, "bonds_to_insulator_cations": 0.0, "bonds_along_the_face": 0.0, "share_with_under_four_bonds": 0.0}, "largest_force_left_ev_angstrom": 0.125, "quench_ps": 13.8, "structure_from_learned_potential": {"lattice_angstrom": [[8.708, 4.354, 0.0], [-4.354, 8.708, 0.0], [0.0, 0.0, 31.29]], "sites_fractional": [["Si", 0.9696, 0.9783, 0.4201], ["Si", 0.3114, 0.1197, 0.4204], ["Si", 0.2249, 0.427, 0.4209], ["Si", 0.5183, 0.5063, 0.4138], ["Si", 0.3935, 0.8019, 0.4152], ["Si", 0.6814, 0.8957, 0.414], ["Si", 0.5959, 0.1992, 0.4128], ["Si", 0.8752, 0.2905, 0.4201], ["Si", 0.8042, 0.6037, 0.4148], ["Si", 0.1016, 0.7064, 0.4141], ["C", 0.2497, 0.2632, 0.3858], ["C", 0.3414, 0.9585, 0.3846], ["C", 0.4512, 0.653, 0.3813], ["C", 0.5526, 0.3526, 0.3803], ["C", 0.6434, 0.0483, 0.3801], ["C", 0.7462, 0.7496, 0.3808], ["C", 0.8525, 0.4459, 0.3837], ["C", 0.9477, 0.1452, 0.3871], ["C", 0.0441, 0.8523, 0.3811], ["C", 0.1543, 0.5534, 0.3825], ["Si", 0.0987, 0.2016, 0.3507], ["Si", 0.1958, 0.9041, 0.3483], ["Si", 0.3019, 0.601, 0.3469], ["Si", 0.3991, 0.3031, 0.3475], ["Si", 0.4938, 0.0003, 0.3472], ["Si", 0.5993, 0.7003, 0.3464], ["Si", 0.7032, 0.4003, 0.3469], ["Si", 0.7989, 0.0981, 0.3479], ["Si", 0.8973, 0.7996, 0.3467], ["Si", 0.0024, 0.4975, 0.3485], ["C", 0.15, 0.05, 0.3131], ["C", 0.45, 0.15, 0.3131], ["C", 0.35, 0.45, 0.3131], ["C", 0.65, 0.55, 0.3131], ["C", 0.55, 0.85, 0.3131], ["C", 0.85, 0.95, 0.3131], ["C", 0.75, 0.25, 0.3131], ["C", 0.05, 0.35, 0.3131], ["C", 0.95, 0.65, 0.3131], ["C", 0.25, 0.75, 0.3131], ["Si", 0.0, 0.0, 0.2783], ["Si", 0.3, 0.1, 0.2783], ["Si", 0.2, 0.4, 0.2783], ["Si", 0.5, 0.5, 0.2783], ["Si", 0.4, 0.8, 0.2783], ["Si", 0.7, 0.9, 0.2783], ["Si", 0.6, 0.2, 0.2783], ["Si", 0.9, 0.3, 0.2783], ["Si", 0.8, 0.6, 0.2783], ["Si", 0.1, 0.7, 0.2783], ["C", 0.25, 0.25, 0.2435], ["C", 0.35, 0.95, 0.2435], ["C", 0.45, 0.65, 0.2435], ["C", 0.55, 0.35, 0.2435], ["C", 0.65, 0.05, 0.2435], ["C", 0.75, 0.75, 0.2435], ["C", 0.85, 0.45, 0.2435], ["C", 0.95, 0.15, 0.2435], ["C", 0.05, 0.85, 0.2435], ["C", 0.15, 0.55, 0.2435], ["Si", 0.1, 0.2, 0.2087], ["Si", 0.2, 0.9, 0.2087], ["Si", 0.3, 0.6, 0.2087], ["Si", 0.4, 0.3, 0.2087], ["Si", 0.5, 1.0, 0.2087], ["Si", 0.6, 0.7, 0.2087], ["Si", 0.7, 0.4, 0.2087], ["Si", 0.8, 0.1, 0.2087], ["Si", 0.9, 0.8, 0.2087], ["Si", 1.0, 0.5, 0.2087], ["C", 0.15, 0.05, 0.1739], ["C", 0.45, 0.15, 0.1739], ["C", 0.35, 0.45, 0.1739], ["C", 0.65, 0.55, 0.1739], ["C", 0.55, 0.85, 0.1739], ["C", 0.85, 0.95, 0.1739], ["C", 0.75, 0.25, 0.1739], ["C", 0.05, 0.35, 0.1739], ["C", 0.95, 0.65, 0.1739], ["C", 0.25, 0.75, 0.1739], ["Si", 0.0, 0.0, 0.1392], ["Si", 0.3, 0.1, 0.1392], ["Si", 0.2, 0.4, 0.1392], ["Si", 0.5, 0.5, 0.1392], ["Si", 0.4, 0.8, 0.1392], ["Si", 0.7, 0.9, 0.1392], ["Si", 0.6, 0.2, 0.1392], ["Si", 0.9, 0.3, 0.1392], ["Si", 0.8, 0.6, 0.1392], ["Si", 0.1, 0.7, 0.1392], ["C", 0.25, 0.25, 0.1044], ["C", 0.35, 0.95, 0.1044], ["C", 0.45, 0.65, 0.1044], ["C", 0.55, 0.35, 0.1044], ["C", 0.65, 0.05, 0.1044], ["C", 0.75, 0.75, 0.1044], ["C", 0.85, 0.45, 0.1044], ["C", 0.95, 0.15, 0.1044], ["C", 0.05, 0.85, 0.1044], ["C", 0.15, 0.55, 0.1044], ["Si", 0.0983, 0.1973, 0.0665], ["Si", 0.2023, 0.9001, 0.068], ["Si", 0.302, 0.5964, 0.071], ["Si", 0.3992, 0.296, 0.0687], ["Si", 0.4978, 0.0006, 0.0684], ["Si", 0.5993, 0.7014, 0.0706], ["Si", 0.6999, 0.4019, 0.0699], ["Si", 0.8036, 0.1031, 0.0681], ["Si", 0.9004, 0.8028, 0.0705], ["Si", 0.998, 0.5007, 0.0707], ["C", 0.1533, 0.0471, 0.0276], ["C", 0.4473, 0.1481, 0.0307], ["C", 0.3505, 0.4479, 0.0355], ["C", 0.6482, 0.5532, 0.0362], ["C", 0.5509, 0.8491, 0.0351], ["C", 0.854, 0.951, 0.0333], ["C", 0.7525, 0.2563, 0.0326], ["C", 0.0436, 0.3535, 0.0339], ["C", 0.949, 0.6523, 0.0374], ["C", 0.2538, 0.7425, 0.0364], ["Si", 0.008, 0.9653, 0.9959], ["Si", 0.3081, 0.099, 0.9879], ["Si", 0.1967, 0.4056, 0.0026], ["Si", 0.5026, 0.4952, 0.0017], ["Si", 0.4046, 0.7826, 0.0023], ["Si", 0.6988, 0.9064, 0.0009], ["Si", 0.6019, 0.2018, 0.9999], ["Si", 0.8882, 0.3393, 0.9971], ["Si", 0.7941, 0.6209, 0.0036], ["Si", 0.1042, 0.6854, 0.0041], ["O", 0.0916, 0.19, 0.8933], ["O", 0.552, 0.1687, 0.6598], ["O", 0.7283, 0.2419, 0.441], ["O", 0.0753, 0.2236, 0.5975], ["Ti", 0.8562, 0.0927, 0.8251], ["O", 0.724, 0.7764, 0.7462], ["O", 0.1475, 0.5463, 0.9775], ["O", 0.0168, 0.1082, 0.7122], ["Ti", 0.8794, 0.0635, 0.6744], ["Ti", 0.3664, 0.4056, 0.5132], ["Ti", 0.2619, 0.269, 0.9023], ["O", 0.9128, 0.2715, 0.9511], ["O", 0.5636, 0.2592, 0.5828], ["Si", 0.2798, 0.6109, 0.8803], ["Si", 0.9488, 0.1593, 0.5713], ["O", 0.8137, 0.2334, 0.6636], ["O", 0.634, 0.296, 0.7266], ["O", 0.5383, 0.8504, 0.4401], ["O", 0.243, 0.9989, 0.6855], ["O", 0.2804, 0.7378, 0.9143], ["O", 0.4382, 0.8252, 0.5492], ["O", 0.3413, 0.1067, 0.9329], ["O", 0.6683, 0.6905, 0.8268], ["O", 0.3415, 0.29, 0.6279], ["Si", 0.8118, 0.6501, 0.5345], ["O", 0.6245, 0.0614, 0.5174], ["O", 0.8292, 0.2603, 0.5523], ["O", 0.3229, 0.5101, 0.5554], ["O", 0.8391, 0.4877, 0.9763], ["O", 0.528, 0.0447, 0.7484], ["O", 0.2295, 0.2685, 0.7044], ["O", 0.2437, 0.9701, 0.5271], ["Ti", 0.6454, 0.9061, 0.7144], ["O", 0.0111, 0.1035, 0.5255], ["O", 0.3023, 0.228, 0.8488], ["O", 0.836, 0.1247, 0.882], ["O", 0.7656, 0.9321, 0.8131], ["O", 0.5516, 0.3506, 0.9754], ["O", 0.8166, 0.9454, 0.4398], ["Si", 0.4653, 0.1842, 0.616], ["O", 0.2143, 0.1395, 0.4621], ["Si", 0.1788, 0.1177, 0.7178], ["Si", 0.3256, 0.9276, 0.57], ["O", 0.0593, 0.8168, 0.9763], ["O", 0.2494, 0.7482, 0.439], ["O", 0.5161, 0.8549, 0.8834], ["O", 0.6589, 0.5549, 0.4386], ["O", 0.4958, 0.6796, 0.6339], ["O", 0.1588, 0.4601, 0.4693], ["O", 0.9194, 0.7403, 0.5639], ["O", 0.1622, 0.4545, 0.6376], ["O", 0.4623, 0.156, 0.4403], ["O", 0.2594, 0.9576, 0.8586], ["Si", 0.9492, 0.1522, 0.9181], ["O", 0.7142, 0.1946, 0.8007], ["O", 0.9587, 0.3179, 0.4634], ["O", 0.0608, 0.9455, 0.4621], ["Ti", 0.6596, 0.5875, 0.6207], ["O", 0.0027, 0.8965, 0.6564], ["Si", 0.6535, 0.158, 0.7549], ["Ti", 0.6111, 0.8821, 0.5347], ["O", 0.9697, 0.0239, 0.9493], ["O", 0.9275, 0.7142, 0.7968], ["O", 0.6387, 0.4338, 0.6527], ["O", 0.6891, 0.8641, 0.5852], ["O", 0.026, 0.959, 0.8263], ["O", 0.7475, 0.761, 0.9765], ["Ti", 0.3894, 0.669, 0.6793], ["O", 0.382, 0.4598, 0.4421], ["O", 0.2201, 0.7349, 0.6727], ["O", 0.4239, 0.618, 0.8533], ["O", 0.1549, 0.6464, 0.8475], ["O", 0.2874, 0.2646, 0.5378], ["Ti", 0.1631, 0.1112, 0.8258], ["O", 0.6528, 0.0534, 0.9758], ["O", 0.7659, 0.0599, 0.7286], ["O", 0.7085, 0.562, 0.5651], ["Si", 0.6611, 0.2888, 0.6753], ["O", 0.8022, 0.679, 0.6403], ["Ti", 0.3662, 0.906, 0.7602], ["O", 0.9531, 0.6585, 0.4352], ["Si", 0.7737, 0.7764, 0.7964], ["O", 0.2686, 0.4576, 0.9008], ["O", 0.2112, 0.806, 0.7684], ["O", 0.739, 0.9248, 0.6649], ["Si", 0.1339, 0.0444, 0.4979], ["O", 0.0581, 0.4244, 0.5441], ["Si", 0.0092, 0.4379, 0.4963], ["Ti", 0.8563, 0.8372, 0.6109], ["O", 0.3695, 0.4883, 0.692], ["O", 0.886, 0.0414, 0.6028], ["Si", 0.521, 0.7485, 0.8432], ["O", 0.462, 0.8133, 0.7144], ["O", 0.5518, 0.3675, 0.5044], ["O", 0.4605, 0.8376, 0.8027], ["O", 0.4562, 0.6397, 0.977], ["Si", 0.1676, 0.8811, 0.6548], ["Ti", 0.3508, 0.9117, 0.9055], ["Ti", 0.0909, 0.7838, 0.8136], ["O", 0.0129, 0.2028, 0.8105], ["Si", 0.2709, 0.3788, 0.6682], ["O", 0.2396, 0.0782, 0.7661], ["Ti", 0.1884, 0.372, 0.5829], ["Ti", 0.6528, 0.2407, 0.5333], ["O", 0.2377, 0.2726, 0.9733], ["O", 0.8831, 0.5449, 0.5004], ["O", 0.7197, 0.7567, 0.5061], ["O", 0.3587, 0.9171, 0.9741], ["O", 0.4108, 0.045, 0.5955], ["O", 0.2137, 0.8802, 0.605]]}, "structure_after_r2scan": {"lattice_angstrom": [[8.708, 4.354, 0.0], [-4.354, 8.708, 0.0], [0.0, 0.0, 31.29]], "sites_fractional": [["Si", 0.9701, 0.9759, 0.4202], ["Si", 0.3146, 0.1161, 0.4205], ["Si", 0.2287, 0.4233, 0.4213], ["Si", 0.52, 0.5049, 0.4141], ["Si", 0.3951, 0.8002, 0.4156], ["Si", 0.6825, 0.8945, 0.4142], ["Si", 0.5978, 0.1985, 0.4127], ["Si", 0.8781, 0.2863, 0.4203], ["Si", 0.8057, 0.6022, 0.4153], ["Si", 0.1026, 0.7052, 0.4149], ["C", 0.2511, 0.2605, 0.3865], ["C", 0.3432, 0.9568, 0.3847], ["C", 0.452, 0.6515, 0.3818], ["C", 0.5537, 0.3519, 0.3804], ["C", 0.6444, 0.0472, 0.3803], ["C", 0.7472, 0.7483, 0.3812], ["C", 0.8544, 0.444, 0.3845], ["C", 0.9485, 0.1428, 0.387], ["C", 0.0452, 0.8505, 0.3814], ["C", 0.1558, 0.5513, 0.3835], ["Si", 0.0993, 0.2006, 0.3508], ["Si", 0.1963, 0.9033, 0.3484], ["Si", 0.3023, 0.6005, 0.3473], ["Si", 0.4, 0.3028, 0.3477], ["Si", 0.4948, 0.0001, 0.3473], ["Si", 0.5999, 0.6998, 0.3467], ["Si", 0.7042, 0.4, 0.3472], ["Si", 0.7994, 0.0974, 0.348], ["Si", 0.8979, 0.7991, 0.347], ["Si", 0.0033, 0.4971, 0.349], ["C", 0.15, 0.05, 0.3131], ["C", 0.45, 0.15, 0.3131], ["C", 0.35, 0.45, 0.3131], ["C", 0.65, 0.55, 0.3131], ["C", 0.55, 0.85, 0.3131], ["C", 0.85, 0.95, 0.3131], ["C", 0.75, 0.25, 0.3131], ["C", 0.05, 0.35, 0.3131], ["C", 0.95, 0.65, 0.3131], ["C", 0.25, 0.75, 0.3131], ["Si", 0.0, 0.0, 0.2783], ["Si", 0.3, 0.1, 0.2783], ["Si", 0.2, 0.4, 0.2783], ["Si", 0.5, 0.5, 0.2783], ["Si", 0.4, 0.8, 0.2783], ["Si", 0.7, 0.9, 0.2783], ["Si", 0.6, 0.2, 0.2783], ["Si", 0.9, 0.3, 0.2783], ["Si", 0.8, 0.6, 0.2783], ["Si", 0.1, 0.7, 0.2783], ["C", 0.25, 0.25, 0.2435], ["C", 0.35, 0.95, 0.2435], ["C", 0.45, 0.65, 0.2435], ["C", 0.55, 0.35, 0.2435], ["C", 0.65, 0.05, 0.2435], ["C", 0.75, 0.75, 0.2435], ["C", 0.85, 0.45, 0.2435], ["C", 0.95, 0.15, 0.2435], ["C", 0.05, 0.85, 0.2435], ["C", 0.15, 0.55, 0.2435], ["Si", 0.1, 0.2, 0.2087], ["Si", 0.2, 0.9, 0.2087], ["Si", 0.3, 0.6, 0.2087], ["Si", 0.4, 0.3, 0.2087], ["Si", 0.5, 1.0, 0.2087], ["Si", 0.6, 0.7, 0.2087], ["Si", 0.7, 0.4, 0.2087], ["Si", 0.8, 0.1, 0.2087], ["Si", 0.9, 0.8, 0.2087], ["Si", 1.0, 0.5, 0.2087], ["C", 0.15, 0.05, 0.1739], ["C", 0.45, 0.15, 0.1739], ["C", 0.35, 0.45, 0.1739], ["C", 0.65, 0.55, 0.1739], ["C", 0.55, 0.85, 0.1739], ["C", 0.85, 0.95, 0.1739], ["C", 0.75, 0.25, 0.1739], ["C", 0.05, 0.35, 0.1739], ["C", 0.95, 0.65, 0.1739], ["C", 0.25, 0.75, 0.1739], ["Si", 0.0, 0.0, 0.1392], ["Si", 0.3, 0.1, 0.1392], ["Si", 0.2, 0.4, 0.1392], ["Si", 0.5, 0.5, 0.1392], ["Si", 0.4, 0.8, 0.1392], ["Si", 0.7, 0.9, 0.1392], ["Si", 0.6, 0.2, 0.1392], ["Si", 0.9, 0.3, 0.1392], ["Si", 0.8, 0.6, 0.1392], ["Si", 0.1, 0.7, 0.1392], ["C", 0.25, 0.25, 0.1044], ["C", 0.35, 0.95, 0.1044], ["C", 0.45, 0.65, 0.1044], ["C", 0.55, 0.35, 0.1044], ["C", 0.65, 0.05, 0.1044], ["C", 0.75, 0.75, 0.1044], ["C", 0.85, 0.45, 0.1044], ["C", 0.95, 0.15, 0.1044], ["C", 0.05, 0.85, 0.1044], ["C", 0.15, 0.55, 0.1044], ["Si", 0.0985, 0.1972, 0.0667], ["Si", 0.2023, 0.8999, 0.0682], ["Si", 0.3019, 0.5962, 0.0711], ["Si", 0.3993, 0.2961, 0.0689], ["Si", 0.4982, 0.0004, 0.0687], ["Si", 0.5994, 0.701, 0.0707], ["Si", 0.7005, 0.4015, 0.0698], ["Si", 0.8037, 0.1027, 0.0682], ["Si", 0.9006, 0.8022, 0.0706], ["Si", 0.9979, 0.5, 0.0706], ["C", 0.1542, 0.0471, 0.0285], ["C", 0.448, 0.1482, 0.0317], ["C", 0.3503, 0.4476, 0.0359], ["C", 0.6485, 0.5527, 0.0367], ["C", 0.5512, 0.8489, 0.0356], ["C", 0.8546, 0.9507, 0.0339], ["C", 0.7532, 0.2555, 0.0329], ["C", 0.0434, 0.3524, 0.034], ["C", 0.9491, 0.6517, 0.0377], ["C", 0.2536, 0.7425, 0.0369], ["Si", 0.0093, 0.9658, 0.9974], ["Si", 0.3097, 0.1011, 0.9895], ["Si", 0.1968, 0.4049, 0.0031], ["Si", 0.5027, 0.4947, 0.0026], ["Si", 0.4047, 0.782, 0.0033], ["Si", 0.6996, 0.9055, 0.0018], ["Si", 0.6019, 0.2015, 0.0007], ["Si", 0.8885, 0.3375, 0.9972], ["Si", 0.7944, 0.6195, 0.0041], ["Si", 0.1042, 0.6855, 0.0048], ["O", 0.1007, 0.1874, 0.8961], ["O", 0.5614, 0.1409, 0.66], ["O", 0.73, 0.24, 0.4412], ["O", 0.082, 0.2082, 0.6016], ["Ti", 0.8772, 0.0769, 0.826], ["O", 0.7343, 0.7485, 0.7508], ["O", 0.1477, 0.5464, 0.9786], ["O", 0.0306, 0.075, 0.7146], ["Ti", 0.8946, 0.0324, 0.676], ["Ti", 0.3728, 0.3854, 0.5137], ["Ti", 0.2707, 0.2646, 0.9033], ["O", 0.9114, 0.272, 0.9506], ["O", 0.573, 0.2386, 0.5842], ["Si", 0.2951, 0.6054, 0.8848], ["Si", 0.9601, 0.1386, 0.5745], ["O", 0.8254, 0.2009, 0.6648], ["O", 0.6472, 0.2661, 0.7269], ["O", 0.5398, 0.8481, 0.4406], ["O", 0.2563, 0.9767, 0.6843], ["O", 0.2908, 0.7385, 0.9164], ["O", 0.4466, 0.8024, 0.5509], ["O", 0.3524, 0.1088, 0.9347], ["O", 0.6876, 0.6792, 0.834], ["O", 0.3518, 0.268, 0.6292], ["Si", 0.8195, 0.6299, 0.5351], ["O", 0.6321, 0.0416, 0.5201], ["O", 0.836, 0.2352, 0.5564], ["O", 0.3304, 0.4895, 0.5567], ["O", 0.8386, 0.4861, 0.9771], ["O", 0.5454, 0.0175, 0.7514], ["O", 0.2346, 0.2467, 0.7045], ["O", 0.2521, 0.947, 0.5256], ["Ti", 0.6608, 0.8768, 0.7173], ["O", 0.0261, 0.0867, 0.5293], ["O", 0.3091, 0.2279, 0.849], ["O", 0.8484, 0.1156, 0.8819], ["O", 0.7884, 0.9143, 0.8144], ["O", 0.5508, 0.3499, 0.9768], ["O", 0.8173, 0.9427, 0.4405], ["Si", 0.4734, 0.1611, 0.6165], ["O", 0.2222, 0.1279, 0.4636], ["Si", 0.1931, 0.0926, 0.7174], ["Si", 0.3316, 0.9068, 0.5691], ["O", 0.0602, 0.8177, 0.9776], ["O", 0.2511, 0.7476, 0.4396], ["O", 0.5321, 0.8485, 0.8877], ["O", 0.6602, 0.553, 0.4393], ["O", 0.5176, 0.6572, 0.6381], ["O", 0.1637, 0.4459, 0.4702], ["O", 0.929, 0.7185, 0.5643], ["O", 0.1774, 0.4384, 0.6387], ["O", 0.4648, 0.1558, 0.4406], ["O", 0.2852, 0.9615, 0.8601], ["Si", 0.9553, 0.1514, 0.9191], ["O", 0.7324, 0.1738, 0.8013], ["O", 0.9631, 0.3011, 0.4644], ["O", 0.0593, 0.9413, 0.4627], ["Ti", 0.676, 0.5599, 0.6222], ["O", 0.0163, 0.8654, 0.6583], ["Si", 0.6706, 0.1317, 0.7562], ["Ti", 0.6192, 0.8621, 0.5373], ["O", 0.9719, 0.0254, 0.951], ["O", 0.9419, 0.6907, 0.8002], ["O", 0.6536, 0.4056, 0.654], ["O", 0.6989, 0.8401, 0.5879], ["O", 0.0505, 0.9415, 0.8285], ["O", 0.7477, 0.7601, 0.9777], ["Ti", 0.4062, 0.6437, 0.682], ["O", 0.386, 0.4567, 0.4433], ["O", 0.2395, 0.7125, 0.6729], ["O", 0.4441, 0.6064, 0.8607], ["O", 0.1742, 0.638, 0.8504], ["O", 0.2943, 0.245, 0.5402], ["Ti", 0.1862, 0.0986, 0.8249], ["O", 0.6523, 0.0525, 0.9772], ["O", 0.7814, 0.0302, 0.7307], ["O", 0.7201, 0.5383, 0.5659], ["Si", 0.6733, 0.2584, 0.6756], ["O", 0.82, 0.6488, 0.641], ["Ti", 0.3838, 0.8826, 0.7633], ["O", 0.9541, 0.6571, 0.4363], ["Si", 0.7896, 0.7563, 0.8004], ["O", 0.2806, 0.4536, 0.906], ["O", 0.2268, 0.7866, 0.7699], ["O", 0.7545, 0.8929, 0.6678], ["Si", 0.1419, 0.0305, 0.4983], ["O", 0.0638, 0.4019, 0.5449], ["Si", 0.0171, 0.4196, 0.4969], ["Ti", 0.8689, 0.8111, 0.6118], ["O", 0.384, 0.4622, 0.694], ["O", 0.9034, 0.0146, 0.6054], ["Si", 0.539, 0.7367, 0.8487], ["O", 0.4763, 0.7869, 0.7184], ["O", 0.5573, 0.3485, 0.5069], ["O", 0.475, 0.8164, 0.8071], ["O", 0.4567, 0.6394, 0.9784], ["Si", 0.1814, 0.8561, 0.6545], ["Ti", 0.3666, 0.9106, 0.9081], ["Ti", 0.1044, 0.7661, 0.8146], ["O", 0.0311, 0.1845, 0.8104], ["Si", 0.2822, 0.3573, 0.6691], ["O", 0.2589, 0.0575, 0.7656], ["Ti", 0.1965, 0.3544, 0.5838], ["Ti", 0.6619, 0.2204, 0.5348], ["O", 0.2381, 0.2695, 0.9747], ["O", 0.8929, 0.5287, 0.5007], ["O", 0.7256, 0.7381, 0.508], ["O", 0.3597, 0.9176, 0.9752], ["O", 0.4152, 0.0247, 0.5951], ["O", 0.2208, 0.8573, 0.6042]]}, "definitions": "The barrier for holes is the channel's valence edge less the insulator's, and that for electrons is the insulator's conduction edge less the channel's. By our own rule, the glass's valence edge passes over one filled level for every 20 anions, which in oxides usually puts it 0.2 to 0.7 eV under the highest, and with nitrogen can put it further. Its conduction edge passes over up to as many empty levels that are spread over fewer than ten atoms.", "run_times": ["r²SCAN and HSE06 on the channel's crystal in our DFT code (8 atoms): 9 s on 16 vCPUs (AMD EPYC).", "melt, quench and vibrations of the glass with PET-MAD, 6 runs (108 atoms): 1,523 to 1,794 s each on 4 vCPUs (AMD EPYC).", "r²SCAN relaxation of the glass in our DFT code, 6 runs (108 atoms): 120 to 545 s each on 16 vCPUs (AMD EPYC, Intel Xeon).", "levels of the glass in our DFT code, once with HSE06 and twice with dielectric-dependent PBE0, 6 runs (108 atoms): 301 to 599 s each on 16 vCPUs (AMD EPYC, Intel Xeon).", "melt and quench of the insulator on the channel with PET-MAD, 10 runs (240 atoms): 1,081 to 1,509 s each on 16 vCPUs (AMD EPYC).", "r²SCAN relaxation of the stack in our DFT code, 10 runs (240 atoms): 93 to 221 s each on 16 vCPUs (AMD EPYC, Intel Xeon)."]}